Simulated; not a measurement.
{"formula": "BaMgAuAl2", "space_group": "Imm2", "property": "electric field gradients and quadrupole couplings", "method": {"name": "r²SCAN", "program": "dft", "known_error": "These runs use's own PAW data, which differ from the ground state's."}, "notes": ["The gradients are for atoms at rest. Vzz is the tensor's principal value of largest size. A coupling is the size of eQVzz/h, for the isotope's tabulated quadrupole moment Q (Stone, IAEA, INDC(NDS)-0833, 2021). A site's number counts its element's sites in the structure's order.", "Spin–orbit coupling is left out, which can move the gradients at and beside Au. In our tests it moved some heavy elements' by next to nothing, and Bi's in Bi₂Se₃ by over half.", "At Ba, Mg, Al1 and Al2, a coarser mesh of k-points may change the gradient by up to a quarter, or by 0.04 × 10²¹ V/m² where it is small."], "caution": "Some of these results are doubtful; see the notes after them.", "values": {"sites": {"Ba": {"Vzz_1e21_V_per_m2": 7.17, "asymmetry": 0.47, "isotope": "137Ba", "quadrupole_coupling_size_MHz": 40.9, "highest_NQR_line_MHz": 21.2}, "Mg": {"Vzz_1e21_V_per_m2": 0.16, "asymmetry": 0.97, "isotope": "25Mg", "quadrupole_coupling_size_MHz": 0.776, "highest_NQR_line_MHz": 0.206}, "Au": {"Vzz_1e21_V_per_m2": 22.4, "asymmetry": 0.05, "Vzz_axis": "along a", "isotope": "197Au", "quadrupole_coupling_size_MHz": 296, "highest_NQR_line_MHz": 148}, "Al1": {"Vzz_1e21_V_per_m2": -0.27, "asymmetry": 0.69, "isotope": "27Al", "quadrupole_coupling_size_MHz": 0.969, "highest_NQR_line_MHz": 0.27}, "Al2": {"Vzz_1e21_V_per_m2": 0.44, "asymmetry": 0.54, "isotope": "27Al", "quadrupole_coupling_size_MHz": 1.55, "highest_NQR_line_MHz": 0.442}}}, "structure": {"cell": {"a": 4.568, "b": 4.679, "c": 11.4}, "sites": [["Ba", "2a", 0, 0, 0], ["Mg", "2b", 0, 0.5, 0.249], ["Au", "2a", 0, 0, 0.6204], ["Al", "2a", 0, 0, 0.3891], ["Al", "2b", 0, 0.5, 0.749]], "relaxed_in": "r²SCAN", "starting_structure": "a calculated one from the Alexandria database"}, "ground_state": {"method": "r²SCAN", "program": "dft", "energy_above_hull_meV_per_atom": 40, "magnetic_order": "none"}, "notes_on_the_results": {"notes": ["By Löwdin's projections in the DFT code, Au's d orbitals hold 9.67 electrons, and dxy + dx²−y² − (dxz + dyz)/2 − dz² is −0.04, with z along the axis of Vzz. These counts move charge from anions to cations, so they compare only between sites with like neighbours, and to about 0.03 electron. A positive imbalance makes Vzz more positive, but uneven p orbitals, which aren't counted, often outweigh it.", "The gradient at Au is less sure than the known error says. Those of linear gold(I) were 11 to 38% too small, and those of square-planar gold(III) up to 1.9 mm/s off, most of all where the measured one is near zero.", "Where the asymmetry is near 1, Vzz's sign and axis say little."]}, "run_times": {"this_property": ["r²SCAN single point with electric field gradients (5 atoms, 3,240 k-points): 1.8 min on 4 vCPUs (Intel Xeon).", "r²SCAN single point with electric field gradients on a coarser k-mesh as a check (5 atoms, 1,600 k-points): 44 s on 4 vCPUs (Intel Xeon).", "r²SCAN single point (5 atoms, 864 k-points): 28 s on 4 vCPUs (AMD EPYC).", "Together these used 12 vCPU-minutes."]}}